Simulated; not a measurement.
{"formula": "CaCu2Ge2", "space_group": "I4/mmm", "property": "phonon spectrum", "method": {"name": "harmonic phonons by finite displacements in r²SCAN", "program": "The DFT code for the forces and phonopy 4.13 for the interpolation, with our own scripts for the force constants and sums", "known_error": "In our tests on crystals that r²SCAN makes metals without moments, the entropy at 298 K was typically 2% from the measured one and at worst 13% too low (13 crystals), the highest optical frequency at Γ, without any longitudinal shift, typically 4% and at worst 14% (14), and the zone's boundary wasn't tested."}, "notes": ["The force constants are from frozen waves at 10 distinct wavevectors, on a superlattice that is at least 11 Å across.", "The electrons are smeared by 0.15 eV, which weakens any anomaly that comes from the Fermi surface.", "The sums over the modes are given whether or not the crystal survives to each temperature, and leave out anharmonicity, thermal expansion and the electrons' part.", "The k-points can move a metal's low modes far: in our tests a denser mesh raised one by half in one metal, and made a large imaginary one real in another.", "An instability that the Fermi surface causes between the calculated wavevectors could be missed, as could a weak one to a uniform strain.", "The Debye temperature is that of a Debye spectrum with the same mean frequency, and can lie far from the usual one, which rests on the sound waves.", "The dispersion's lines are in the reciprocal axes of the conventional cell, and run from Γ up to the wave that doubles the primitive cell. A point with * is interpolated, which is least sure for the lowest branches, and can make a real mode imaginary.", "Wavevectors q are in the reciprocal axes of the conventional cell."], "structure": {"cell": {"a": 4.114, "c": 10.178}, "sites": [["Ca", "2a", 0, 0, 0], ["Cu", "4d", 0, 0.5, 0.25], ["Ge", "4e", 0, 0, 0.3779]], "relaxed_in": "r²SCAN", "starting_structure": "a calculated one from the Materials Project"}, "values": {"has_imaginary_modes": false, "highest_frequency_cm-1": 248, "optical_frequencies_at_gamma_cm-1": [63, 63, 137, 160, 172, 172, 202, 215, 215, 215, 215, 227], "frequencies_at_zone_boundary_cm-1": {"q = (0, 0, 1)": [58, 58, 75, 75, 134, 145, 149, 158, 158, 169, 206, 206, 227, 227, 240], "q = (1/2, 1/2, 0)": [58, 96, 113, 123, 148, 148, 150, 154, 163, 187, 197, 204, 210, 224, 247], "q = (1/2, 0, 1/2)": [65, 69, 77, 118, 124, 126, 149, 174, 189, 192, 200, 204, 211, 214, 241]}, "dispersion_cm-1": {"(ζ, 0, 0)": {"ζ = 0": [0, 0, 0, 63, 63, 137, 160, 172, 172, 202, 215, 215, 215, 215, 227], "ζ = 1/4*": [47, 52, 61, 91, 96, 137, 146, 167, 175, 200, 208, 211, 214, 215, 236], "ζ = 1/2": [64, 71, 78, 112, 128, 132, 142, 174, 189, 194, 198, 206, 211, 213, 244], "ζ = 3/4*": [62, 74, 80, 90, 123, 141, 157, 164, 174, 175, 202, 208, 220, 222, 242], "ζ = 1": [58, 58, 75, 75, 134, 145, 149, 158, 158, 169, 206, 206, 227, 227, 240]}, "(ζ, ζ, 0)": {"ζ = 0": [0, 0, 0, 63, 63, 137, 160, 172, 172, 202, 215, 215, 215, 215, 227], "ζ = 1/8*": [36, 44, 63, 70, 76, 136, 152, 171, 173, 201, 207, 211, 216, 217, 233], "ζ = 1/4": [54, 78, 90, 100, 105, 136, 144, 173, 178, 190, 199, 202, 218, 218, 242], "ζ = 3/8*": [58, 93, 107, 114, 135, 142, 148, 163, 168, 193, 196, 201, 211, 222, 247], "ζ = 1/2": [58, 96, 113, 123, 148, 148, 150, 154, 163, 187, 197, 204, 210, 224, 247]}, "(0, 0, ζ)": {"ζ = 0": [0, 0, 0, 63, 63, 137, 160, 172, 172, 202, 215, 215, 215, 215, 227], "ζ = 1/4*": [22, 22, 42, 64, 64, 139, 160, 171, 171, 198, 210, 210, 220, 220, 231], "ζ = 1/2": [41, 41, 67, 67, 80, 142, 160, 166, 166, 188, 207, 207, 224, 224, 238], "ζ = 3/4*": [54, 54, 72, 72, 113, 144, 158, 161, 161, 175, 206, 206, 226, 226, 240], "ζ = 1": [58, 58, 75, 75, 134, 145, 149, 158, 158, 169, 206, 206, 227, 227, 240]}}, "density_of_states": {"bin_width_cm-1": 20, "percent_of_modes": [0, 0, 3, 11, 7, 8, 8, 10, 11, 12, 20, 4, 5]}, "mean_frequency_cm-1": 156, "mean_frequency_by_element_cm-1": {"Ca": 170, "Cu": 138, "Ge": 167}, "debye_temperature_of_the_mean_frequency_K": 300, "widest_gap_cm-1": 0, "zero_point_energy_meV_per_atom": 29.0, "vibrational_free_energy_meV_per_atom": {"50 K": 29, "100 K": 25, "200 K": 5, "298 K": -26, "600 K": -164, "1000 K": -407}, "vibrational_entropy_J_per_K_mol_atoms": {"50 K": 3.5, "100 K": 11.8, "200 K": 25.5, "298 K": 34.7, "600 K": 51.7, "1000 K": 64.3}, "isochoric_heat_capacity_J_per_K_mol_atoms": {"50 K": 7.4, "100 K": 16.5, "200 K": 22.2, "298 K": 23.7, "600 K": 24.6, "1000 K": 24.8}, "isochoric_specific_heat_at_298_K_J_per_g_K": 0.379, "mean_on_site_force_constant_N_per_m": {"Ca": 71, "Cu": 82, "Ge": 136}, "rms_displacement_along_one_axis_at_298_K_Å": {"Ca": 0.091, "Cu": 0.104, "Ge": 0.089}, "rms_displacement_along_one_axis_at_0_K_Å": {"Ca": 0.051, "Cu": 0.048, "Ge": 0.042}, "rms_displacement_by_axis_at_298_K_Å": {"Ca": {"c": 0.1, "perpendicular to c": 0.086}, "Cu": {"c": 0.093, "perpendicular to c": 0.108}, "Ge": {"c": 0.089, "perpendicular to c": 0.089}}}, "ground_state": {"method": "r²SCAN", "program": "dft", "energy_above_hull_meV_per_atom": 0, "magnetic_order": "none"}, "notes_on_the_results": {"notes": ["The zone's boundary is listed only where a wave doubles the cell. The softest mode there has 50% of its kinetic energy on Cu and 46% on Ge, and moves the atoms mostly perpendicular to c. Cu moves furthest.", "The spectrum has no gap wider than 6 cm⁻¹."]}, "run_times": {"this_property": ["r²SCAN single point (5 atoms, 1,152 k-points): 14 s on 4 vCPUs (AMD EPYC).", "r²SCAN single point, 35 runs: from 15 s (5 atoms, 1,152 k-points) to 79 s (20 atoms, 288 k-points) on 16 vCPUs (AMD EPYC), summing to 27 min.", "phonopy, phonon spectrum and thermal properties from given force constants (5 atoms): 2 s on 4 vCPUs (AMD EPYC).", "phonopy, phonon density of states from given force constants (5 atoms): 1 s on 4 vCPUs (AMD EPYC).", "phonopy, phonon dispersion from given force constants (5 atoms): 2 s on 4 vCPUs (AMD EPYC).", "Together these used 7.1 vCPU-hours."]}}